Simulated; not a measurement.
{"formula": "Mg5Zn6Al", "space_group": "Immm", "property": "optical response and colour of a metal", "method": {"name": "r²SCAN", "program": "dft", "known_error": "In our tests on 21 metals, its reflectance near 633 nm missed the measured one by 4 percentage points in the median, but by 19 to 28 in copper, TiN and AuAl₂, and in an earlier test by 38 in VN."}, "notes": ["The spectrum is that of independent particles, without local fields or spin–orbit coupling. The free electrons' damping isn't calculated, but taken as 0.1 eV. The transitions between bands are smeared by 0.1 eV, and their lifetimes, which would smooth peaks and dips, are left out.", "A reflectance is a flat surface's at normal incidence, and the colour is that of its mirror reflection in daylight. They and ε are means over polarisations. The film is free-standing and has that mean ε, and the sunlight is AM1.5G. The sphere is far smaller than the wavelength, and a value for a range is a mean over photon energy.", "The lowest plasmon is taken as the first energy at which ε₁ rises through zero with an ε₂ under 2, or under 5 if that zero is sharp. The strongest peak of energy loss can lie far higher. Over 8 eV ε₁ often grazes zero, so the plasmon can be many eV wide, and another zero could have counted. Its energy hasn't been tested against measurement."], "values": {"unscreened_plasma_energy_of_free_electrons_eV": 8.03, "least_unscreened_plasma_energy_over_polarisations_eV": 7.91, "polarisation_of_plasmon_and_onset": "none, as they are those of the mean ε", "lowest_plasmon_eV": 12.24, "interband_onset_eV": null, "reflectance_percent": {"450 nm": 84, "550 nm": 82, "633 nm": 84, "650 nm": 85}, "permittivity_at_633_nm": {"ε1": -30, "ε2": 18}, "interband_ε2": {"0.5 eV": 154, "0.75 eV": 93, "1 eV": 77, "1.25 eV": 39, "1.5 eV": 24, "2 eV": 17, "3 eV": 6.8, "5 eV": 1.3}, "plasmonic_quality_−ε1/ε2_at_633_nm": 1.7, "colour_CIELAB": {"L*": 93, "a*": 1, "b*": -1, "C*": 2}, "sunlight_absorbed_by_an_opaque_piece_percent": 13, "daylight_through_a_10_nm_film_percent": 16, "width_of_hyperbolic_range_eV": 0.0, "absorption_of_a_small_sphere_in_water_um2_per_um3": {"400 to 700 nm": 6.1, "700 to 1350 nm": 1.1}, "mean_interband_ε2_from_800_to_2500_nm": 71}, "structure": {"cell": {"a": 4.63, "b": 6.412, "c": 13.746}, "sites": [["Mg", "2a", 0, 0, 0], ["Mg", "4i", 0, 0, 0.3246], ["Mg", "4j", 0.5, 0, 0.1628], ["Zn", "4h", 0, 0.2249, 0.5], ["Zn", "8l", 0, 0.264, 0.161], ["Al", "2d", 0.5, 0, 0.5]], "relaxed_in": "r²SCAN", "starting_structure": "a calculated one from the Alexandria database"}, "ground_state": {"method": "r²SCAN", "program": "dft", "energy_above_hull_meV_per_atom": 90, "magnetic_order": "none"}, "notes_on_the_results": {"notes": ["The free electrons' plasma energy is 8.03 eV (8.2 along a, 7.9 along b and 8.0 along c). With the transitions between bands, the lowest plasmon lies at 12.24 eV, where the mean ε₁ rises through zero and ε₂, with the free electrons' part, is 0.41.", "The mean ε₂ of the transitions between bands is already over 1 at 0.3 eV, the lowest energy that is looked at, so no onset is given. A clear window, in which it stays under 1 just above the plasmon, is looked for only where the plasmon lies under 5 eV.", "At 633 nm, depending on the polarisation, it reflects 86% along a, 86% along b and 82% along c, a contrast of 4 points.", "The absorption of a small sphere of it in water has no strong, clear peak between 0.5 and 5 eV, but rises to 88 μm² per μm³ by 5 eV. The sphere's plasmon needs ε₁ near −3.5 and a small ε₂.", "The remaining notes are on the crystal's structure and ground state.", "The crystal's relaxation began in space group C2/m with 12 atoms in the primitive cell, and ended within 0.03 Å of the higher symmetry of space group Immm."]}, "run_times": {"this_property": ["r²SCAN single point with independent-particle optics (12 atoms, 320 k-points, 80-point k-mesh for the optics, 126 bands, k·p interpolation between the k-points): 44 s on 16 vCPUs (AMD EPYC)."]}}